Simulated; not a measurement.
{"formula": "In2TeO6", "space_group": "P321", "property": "vacancy", "of": {"defect": "In vacancy", "site": ["In", "3f", 0.7065, 0, 0.5], "charge": 0}, "method": {"name": "r²SCAN supercell, relaxed in a fixed cell", "program": "dft", "known_error": "In 25 pure metals the vacancy's energy was 0.3 eV from the measured one on average and up to 1.1 eV off, and five vacancies other than O's in compounds with a gap were 0.2 to 1.1 eV too low; no alloy or metallic compound was checked, and of magnetic compounds only two oxides, whose O vacancies were 0.3 and 0.9 eV too high."}, "notes": ["It is in a supercell of 81 atoms that repeats every 10.2 Å.", "In the compound the chemical potential of In is at most its element's, and wherever it is lower, the vacancy costs less by as much.", "Only the neutral defect was calculated, though in a crystal with a gap a charged one may cost less.", "An element's sites are numbered in the order in which the structure lists them.", "The values leave out spin–orbit coupling.", "The remaining notes are on the crystal's structure and ground state.", "The gap of an oxide of Zn, Cd, In or tetravalent Sn in r²SCAN is often half the real one."], "values": {"formation_energy_with_its_atom_put_in_its_element_eV": 10.14, "the_same_with_no_atom_moved_eV": 11.09, "element_as": "tetragonal In (space group I4/mmm)", "change_of_net_moment_muB": 1.0}, "structure": {"cell": {"a": 8.923, "c": 4.845}, "sites": [["In", "3e", 0.3698, 0, 0], ["In", "3f", 0.7065, 0, 0.5], ["Te", "1a", 0, 0, 0], ["Te", "2d", "1/3", "2/3", 0.4913], ["O", "6g", 0.0864, 0.2059, 0.2194], ["O", "6g", 0.1285, 0.5887, 0.2677], ["O", "6g", 0.2206, 0.46, 0.7148]], "relaxed_in": "r²SCAN", "starting_structure": "a calculated one from the Materials Project"}, "ground_state": {"method": "r²SCAN", "program": "dft", "energy_above_hull_meV_per_atom": 0, "magnetic_order": "none"}, "notes_on_the_results": {"notes": ["Of the sites that DFT relaxed, the cheapest is In2.", "Relaxing moves the nearest atoms: 6 O by between 0.46 Å inwards and 0.09 Å outwards. That counts only the distance from the site, and the whole move is up to 1.72 Å. The distances that shorten by 0.4 Å or more, to under 3.6 Å, are 1 O–O from 3.09 to 1.31 Å, 1 O–Te from 3.76 to 2.92 Å, 1 In–O from 4.82 to 3.21 Å, 1 In–O from 4.18 to 3.42 Å, 1 O–Te from 4.55 to 3.51 Å, 1 O–O from 3.27 to 2.49 Å and 3 more, which may include new bonds.", "The crystal's gap in r²SCAN is 2.05 eV, and the vacancy leaves 2.0 electrons in it, about 0.5 eV above the valence band. Further filled levels lie up to about 0.3 eV above the valence band.", "A learned potential (PET-OMat) gave DFT its first guesses. It also pushed the atoms around this vacancy to look for other minima, and the lowest that it reached in that way led DFT to a higher form. 14 further starting structures for DFT had a new bond between two of the vacancy's anions, or one anion moved into the empty site. One of the first kind gave the lowest form. Also relaxed: In2 from a starting structure with bonded anions, 0.05 eV higher (its largest move is O's 1.54 Å, its shortest new contact is O–O at 1.31 Å and its highest filled level lies about 0.6 eV above the valence band); In2 from a starting structure with bonded anions, 0.12 eV higher (its largest move is O's 0.87 Å and its shortest new contact is O–O at 1.31 Å); In2 from a pushed guess, 0.15 eV higher (its largest move is O's 1.05 Å, its shortest new contact is O–O at 1.29 Å and its highest filled level lies about 0.6 eV above the valence band); In1 from a pushed guess, 0.16 eV higher; In1 from a starting structure with bonded anions, 0.20 eV higher; In2 from a starting structure with an anion in the empty site, 0.23 eV higher; In2 from its first guess, 0.49 eV higher; In1 from a starting structure with an anion in the empty site, 0.51 eV higher; In1 from a starting structure with bonded anions, 0.57 eV higher; In1 from a starting structure with an anion in the empty site, 0.69 eV higher; In1 from its first guess, 0.72 eV higher; In2 from a starting structure with bonded anions, 0.81 eV higher; and 2 more.", "The remaining notes are on the crystal's structure and ground state.", "An estimate puts this formula's other structure higher. It rests on a stored DFT result in the DFT code's r²SCAN+rVV10, shifted by a fit to the scale of the DFT code's r²SCAN. Only the shift depends on a structure that a learned potential relaxed."]}, "run_times": {"this_property": ["The learned potential PET-OMat, relaxations of a supercell with a vacancy (80 atoms, 2 defect positions): 1.7 min on 16 vCPUs (Intel Xeon).", "r²SCAN relaxation in a fixed cell, 37 runs (2×2×2 k-mesh): from 36 s (80 atoms, 5 steps) to 4.5 min (80 atoms, spin-polarised, 21 steps) on 16 vCPUs (AMD EPYC), summing to 56 min.", "r²SCAN single point, 44 runs (80 atoms, spin-polarised): from 29 s (2×2×2 k-mesh) to 2.2 min (3×3×3 k-mesh) on 16 vCPUs (AMD EPYC), summing to 39 min.", "r²SCAN single point, 2 runs (27 atoms): 10 s (24 k-points) and 21 s (81 k-points) on 4 vCPUs.", "Together these used 26 vCPU-hours.", "Its runs, timed or not, include those on the perfect crystal, but not any shared ones behind its element's energy."]}}